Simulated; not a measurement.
{"formula": "CsTlRuCl6", "space_group": "P312", "property": "relaxed structure and formation energy", "method": {"name": "r²SCAN+rVV10", "program": "our DFT code"}, "notes": ["A learned potential took the relaxation's first steps, and DFT finished it. No distortion of lower symmetry was looked for, except any that an order of spins or orbitals brings, so the crystal may be unstable against one.", "The values with spin–orbit coupling rest on a further run, with no atom moved. All the others leave it out. In our tests on six compounds, our DFT code and VASP differed by 0.01 eV per atom on average in the coupling's effect on the formation energy.", "The hull is built from a list of measured and predicted phases of these elements, in the same method. Most of those were relaxed by a learned potential and then loosely by DFT, which in a few left the potential's cell as it was.", "In our tests the cohesive energies of 22 transition metals missed by 0.4 eV per atom on average, and a compound carries its elements' errors in proportion.", "Without spin–orbit coupling, which lowers free atoms of Tl, Pb, Bi and Po, the cohesive energy is too high.", "The formation energy is relative to bcc Cs, hcp Tl, hcp Ru and Cl₂ molecules.", "Our list of phases has no other structure of this formula, so none was compared."], "caution": "Some of these results are doubtful; see the notes after them.", "structure": {"cell": {"a": 6.702, "c": 7.494}, "sites": [["Cs", "1a", 0, 0, 0], ["Tl", "1d", "1/3", "2/3", 0.5], ["Ru", "1f", "2/3", "1/3", 0.5], ["Cl", "6l", 0.3821, 0.0427, 0.6804]], "relaxed_in": "r²SCAN+rVV10", "before_relaxation": {"source": "a calculated one from the Alexandria database", "space_group": "P312", "cell": {"a": 7.011, "c": 7.437}, "sites": [["Cs", "1a", 0, 0, 0], ["Tl", "1d", "1/3", "2/3", 0.5], ["Ru", "1f", "2/3", "1/3", 0.5], ["Cl", "6l", 0.3927, 0.0549, 0.6814]]}}, "values": {"formation_energy_eV_per_atom": -1.23, "energy_above_hull_meV_per_atom": 113, "cohesive_energy_eV_per_atom": 3.2, "band_gap_eV": 0.79, "gap_is_direct": false, "least_direct_gap_eV": 0.89, "density_g_per_cm3": 3.71, "volume_Å3_per_atom": 32.39, "magnetic_order": "none", "formation_energy_with_spin_orbit_eV_per_atom": -1.218, "band_gap_with_spin_orbit_eV": 0.75, "least_direct_gap_with_spin_orbit_eV": 0.83, "dimensions_of_bonding": 3, "is_polar": false, "nearest_neighbours_Å": {"Ru–Cl": 2.35, "Tl–Cl": 2.73, "Cs–Cl": 3.41}, "neighbours": {"Cs": "6 Cl at 3.41 Å", "Tl": "6 Cl at 2.73 Å [TlCl₆ octahedron, angles 74 to 98°]", "Ru": "6 Cl at 2.35 Å [RuCl₆ octahedron]", "Cl": "1 Ru at 2.35 Å, 1 Tl at 2.73 Å (Ru–Cl–Tl 99°) and 1 Cs at 3.41 Å"}, "shortest_distances_of_other_pairs_Å": {"Tl–Ru": 3.87}, "lowest_mixture_of_other_formulas": [{"formula": "Cs2RuCl6", "space_group": "Fm-3m", "share_of_atoms": 0.5, "formation_energy_eV_per_atom": -1.617, "structure_is_by_analogy": true}, {"formula": "Tl2RuCl6", "space_group": "Fm-3m", "share_of_atoms": 0.5, "formation_energy_eV_per_atom": -1.068, "structure_is_from": "Alexandria"}], "energy_above_that_mixture_meV_per_atom": 113}, "notes_on_the_results": {"notes": ["Through its 6 Cl, Tl shares edges with 3 Ru. Through its 6 Cl, Ru shares edges with 3 Tl. That count leaves out Cs.", "No moments survive from a start with parallel spins.", "The band gap is indirect, from L to Γ. The least direct gap lies at M.", "At its size, the gap in r²SCAN+rVV10 is typically 20 to 40% too narrow, by our tests, and can be under half the real one."], "on_the_method": {"known_error": "On compounds with a large volume per atom in our tests, it missed measured formation enthalpies by 0.06 eV per atom and volumes by 1.7% on average. Its competing phases and elements may have used any of our builds. Put on one zero, their energies agreed within 0.13 meV per atom in nine of ten, but about one magnetic run in fifty ended in another state."}}, "run_times": {"relaxation_and_ground_state": ["The learned potential PET-MAD, first guess at the structure, which DFT may not use (9 atoms): 14 s on 4 vCPUs (AMD EPYC).", "Our DFT code, r²SCAN+rVV10 single point, 4 runs (9 atoms): from 14 s (4×4×4 k-mesh) to 24 s (192 k-points) on 4 vCPUs (Intel Xeon), summing to 81 s.", "Our DFT code, r²SCAN+rVV10 relaxation (9 atoms, 81 k-points, 5 steps): 9 s on 16 vCPUs (Intel Xeon).", "Our DFT code, r²SCAN+rVV10 single point with band energies (9 atoms, 81 k-points, bands at 67 k-points): 13 s on 16 vCPUs (Intel Xeon).", "Our DFT code, r²SCAN+rVV10 single point with band energies (9 atoms, 81 k-points, bands at 30 k-points): 24 s on 4 vCPUs (Intel Xeon).", "Our DFT code, r²SCAN+rVV10+SOC single point with band energies (9 atoms, 4×4×4 k-mesh, bands at 9 k-points): 10 s on 16 vCPUs (Intel Xeon).", "Together these used 16 vCPU-minutes."]}}